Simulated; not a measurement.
{"formula": "AgAsO3", "space_group": "R-3", "property": "refractive index and optical absorption", "method": {"name": "r²SCAN by independent particles, moved to HSE06's gap, without excitons, local fields, phonons or spin–orbit coupling", "program": "dft", "known_error": "In our tests on 54 crystals with direct gaps over 1.2 eV, it missed the refractive index measured below the gap by 3% on average, while Abbe numbers were about a quarter too high, and absorption near the edge was often only half the measured."}, "notes": ["The onsets share the error of HSE06's gap. In our tests on 80 compounds of Cu or Ag, HSE06 missed the measured gap by 0.35 eV on average, and was usually too narrow.", "The remaining notes are on the crystal's structure and ground state.", "r²SCAN puts Cu's and Ag's filled d levels too high, so such a compound's gap is typically 0.8 to 1.5 eV too narrow, and can close."], "caution": "Some of these results are doubtful; see the notes after them.", "values": {"refractive_index_at_long_wavelengths": 2.02, "electronic_permittivity": 4.09, "refractive_index_at_589_nm": 2.09, "refractive_index_at_589_nm_by_polarisation": {"across c": 2.08, "along c": 2.11}, "birefringence_at_long_wavelengths": 0.027, "birefringence_at_589_nm": 0.031, "abbe_number": null, "onset_of_direct_absorption_at_1_per_μm_eV": 2.96, "onset_above_band_gap_eV": 0.75, "onset_of_direct_absorption_at_10_per_μm_eV": 4.53, "direct_absorption_at_589_nm_per_μm": 0, "efficiency_of_an_ideal_solar_cell_0.5_μm_thick_by_direct_absorption_percent": 8.5}, "structure": {"cell": {"a": 4.899, "c": 17.199}, "sites": [["Ag", "6c", 0, 0, 0.1451], ["As", "6c", 0, 0, 0.3355], ["O", "18f", 0.0034, 0.3855, 0.9397]], "relaxed_in": "r²SCAN", "starting_structure": "a calculated one from the Materials Project"}, "ground_state": {"method": "r²SCAN", "program": "dft", "energy_above_hull_meV_per_atom": 0, "magnetic_order": "none"}, "notes_on_the_results": {"notes": ["Every transition is moved up by 1.19 eV, which makes the least direct gap 2.21 eV, as in HSE06. That is also its band gap.", "The transition across r²SCAN's least direct gap, at Γ, is weak: its Kane energy 2|p|²/m is 0.19 eV, as a mean over polarisations (0.29 across c and 0.00 along c). That is summed over the 2 transitions within about 0.03 eV of the lowest. The first transition at that point whose mean Kane energy is 1 eV or more lies 2.17 eV higher.", "Direct absorption that is under 1 per μm, but can still matter in a thick piece, begins at the least direct gap of 2.21 eV.", "The polarisations' onsets lie close together: their spread, from where one reaches 1 per μm to where all do, is 0.07 eV.", "Up to 9 eV, the mean ε₂, smoothed, has a peak of 2.9 at 7.1 eV.", "The mean index rises by 0.0431 from 656 to 486 nm, for an Abbe number of 25.2, which doesn't count, since the crystal absorbs at or near those wavelengths.", "Sunlight (AM1.5G) offers 10.4 mA/cm² above the band gap of 2.21 eV, of which a film 500 nm thick on a mirror, with no reflection at its front, absorbs 4.9. With only the radiative loss of a perfect absorber with that gap, a film's efficiency would be 8.5%. That is as uncertain as the absorption near the edge.", "The shift exceeds the gap that it corrects, so the strength of the absorption near the edge is uncertain.", "The remaining notes are on the crystal's structure and ground state.", "Learned potentials relaxed some other structures of this formula and put them higher, and DFT didn't calculate them, so one may still be lower."]}, "run_times": {"this_property": ["HSE06 single point with band energies (10 atoms, 196 k-points, bands at 3 k-points): 30 s on 16 vCPUs (AMD EPYC).", "r²SCAN single point with independent-particle optics, 2 runs (10 atoms, 196 k-points): 9 s (1 k-point for the optics, 14 empty bands) and 2.0 min (28 empty bands) on 4 vCPUs (AMD EPYC).", "Together these used 17 vCPU-minutes."]}}